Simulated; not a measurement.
{"material": "amorphous SiO₂/largely crystalline HfO₂ with an oxide layer of 75% Ge and 25% Sc", "family": "dipole layers between amorphous silica and largely crystalline hafnia", "design": {"dopant": "Ge", "codopant": "Sc", "share": 25}, "added_cations_1e14_per_cm2": {"Ge": 5.44, "Sc": 1.81}, "method": "Learned potentials made this structure. NEP89 quenched the two films, and PET-MAD relaxed them, and then, with every mass set to 25 u, melted the middle of the stack at 5000 K, held it at 3200 K for 4.5 ps, cooled it to 1400 K in 9 ps and then to 100 K, and relaxed it. r²SCAN at 500 eV (PAW, Γ point, dipole correction) then relaxed it for up to 12 steps, towards 0.12 eV/Å. Atoms tagged 0 stayed where the potentials put them, and those tagged 2 moved as one body. The undoped stacks' and crystalline oxides' values were calculated beforehand in the DFT code, with the same PAW files. A threshold shift is the vacuum step of a blank, which is the same stack with a layer of HfO₂, less this stack's.", "check_against_measurements": "This method missed its check: for six elements, differences between mean shifts were 0.32 V off, where 0.25 was allowed and predicting no change gives 0.44. That supports a large change's direction, and not its size. The other quantities are unchecked. No measured shift was compared for Ge. Measured with Sc alone, in other stacks: −0.05 V for a whole film of its oxide, with fixed charge taken out (Adachi et al., ECS Transactions 11(4), 157, 2007).", "limits": "There is no silicon channel, gate metal or fixed charge, and the layer was put at the interface by hand. The potentials have no explicit long-range electrostatics. PET-MAD's energies favour large dipoles more than r²SCAN's do, so it probably exaggerates differences between layers. The slab's free faces can set its gap. The melt's height is fixed by an assumed volume for each oxide, which the added thickness mostly repeats.", "note": "This is one small glass. Its step scatters from glass to glass by 0.6 to 1.2 V, depending on the layer, so only the mean of many is a prediction. A state's shares are as the DFT code divides it among the atoms, and another division would give other shares.", "zero_of_the_shifts": "The blank only adds HfO₂ to HfO₂, which should shift nothing, yet its vacuum step lies 0.26 ± 0.05 V from that of the stack with no layer, for an unknown cause. So the zero of these shifts is unsure by about that much, and those from the blank were mostly more negative than the measured ones. This layer's mean shift is negative from the blank and positive from the stack with no layer, so the calculation doesn't show which way it moves a threshold.", "threshold_shift_of_all_cells_V": {"mean": -0.176, "standard_error": 0.079, "cells": 125, "mean_from_the_stack_with_no_layer": 0.093}, "r2SCAN": {"vacuum_step_hafnia_less_silica_eV": -2.286, "slab_gap_eV": 4.053, "highest_filled_state_shares": {"O": 0.96, "Si": 0.0, "Hf": 0.01, "Ge": 0.02, "Sc": 0.0}, "lowest_empty_state_shares": {"O": 0.46, "Si": 0.01, "Hf": 0.44, "Ge": 0.06, "Sc": 0.04}, "threshold_shift_V": 0.716, "largest_force_left_eV_per_angstrom": 0.058, "dopants": {"Ge": {"effective_coordination_number": 4.24, "oxygen_bond_angstrom": 1.773, "share_of_its_oxygens_on_Si": 0.25, "share_of_its_oxygens_on_Hf": 0.67}, "Sc": {"effective_coordination_number": 4.83, "oxygen_bond_angstrom": 2.078, "share_of_its_oxygens_on_Si": 0.3, "share_of_its_oxygens_on_Hf": 0.8}}, "Si_O_Si_bridges": 43, "oxygens_on_one_Si": 10, "O_O_bonds": 0}, "structure_from_the_learned_potentials": {"cell_angstrom": [10.5, 10.5, 29.0], "elements": "O Si Si O O Si Si O O Si O O O O O O Si Si O O O O O Si O O O O O Si O O Si Si Si O O O O O Si O Si O O Si O Si O O O O O O Si Si Si O Si O Si O O O O O Si Si Si O O O O O O O Hf O O Hf Hf O Hf O Hf O O Hf O O O Hf O O Hf O Hf O O Hf O O O O Hf O O O Hf Hf O O O Hf O Hf O Hf O O O Hf O Hf O Hf O O O Hf O O Hf O O Hf O Hf O O O Hf O O O O O O Ge Sc Sc Ge Ge O Ge O O O O O O Ge Ge O O O O", "tags": "01110110100100100000110011110000010110001101001101000110001101001101100012212112121121211212222111121122221221122221211121122112121112212211212211111111111111111111111", "positions_angstrom": [[3.617, 1.126, 7.338], [10.387, 1.917, 11.668], [6.798, 0.313, 10.942], [7.593, 0.932, 9.715], [2.63, 7.328, 5.512], [9.912, 0.524, 16.815], [2.836, 1.489, 11.398], [6.095, 4.151, 5.749], [1.618, 6.09, 16.474], [1.507, 3.139, 6.134], [9.418, 0.23, 5.966], [4.08, 8.208, 10.905], [2.141, 4.634, 5.896], [0.182, 6.115, 5.958], [5.989, 3.11, 10.195], [10.441, 2.784, 5.802], [6.279, 2.517, 5.939], [1.749, 6.162, 6.288], [7.219, 9.412, 6.817], [8.988, 1.961, 7.888], [3.045, 10.442, 11.855], [2.504, 2.416, 17.077], [2.459, 2.173, 5.238], [8.832, 9.543, 6.918], [6.068, 2.657, 16.663], [7.557, 9.486, 11.423], [9.17, 7.636, 10.726], [3.688, 7.978, 18.013], [9.32, 8.074, 6.522], [2.61, 7.685, 8.607], [4.846, 8.746, 6.279], [6.202, 2.205, 7.538], [6.778, 5.261, 6.739], [7.764, 7.885, 11.483], [9.443, 6.507, 6.894], [10.163, 1.165, 10.242], [5.276, 10.44, 10.511], [1.699, 2.822, 7.729], [9.465, 6.393, 8.525], [7.808, 2.2, 5.487], [8.703, 1.282, 14.231], [6.442, 7.065, 10.868], [3.26, 8.761, 6.055], [7.846, 7.576, 13.097], [5.09, 1.649, 5.222], [9.194, 1.832, 6.264], [2.742, 1.602, 9.788], [4.389, 9.623, 11.613], [9.324, 9.931, 8.417], [0.51, 5.835, 10.744], [3.969, 6.852, 8.921], [2.619, 8.9, 7.533], [6.53, 4.688, 8.239], [9.419, 1.266, 12.773], [5.638, 2.784, 11.751], [3.077, 2.262, 8.366], [6.088, 8.315, 7.185], [6.265, 6.781, 6.694], [10.396, 7.006, 9.818], [1.444, 1.854, 12.105], [3.602, 1.123, 5.708], [4.049, 2.425, 11.888], [8.343, 5.433, 6.395], [1.749, 6.509, 7.895], [6.552, 1.444, 12.088], [6.747, 4.516, 18.281], [5.746, 3.326, 8.616], [9.072, 0.888, 9.095], [5.167, 7.507, 9.916], [5.972, 8.356, 8.817], [3.092, 10.142, 5.205], [4.138, 3.494, 8.466], [9.442, 1.773, 17.768], [0.22, 7.965, 21.772], [0.269, 9.716, 23.726], [8.753, 9.914, 17.036], [1.635, 9.715, 22.251], [5.933, 8.707, 15.428], [6.476, 2.659, 20.068], [6.884, 2.708, 22.27], [10.335, 8.067, 19.745], [5.472, 0.963, 21.781], [5.514, 6.952, 15.958], [4.014, 3.446, 14.988], [9.475, 4.459, 23.362], [6.61, 9.446, 19.956], [8.328, 9.712, 23.792], [10.367, 4.527, 19.743], [1.162, 8.02, 18.28], [7.995, 4.458, 21.983], [8.565, 8.06, 18.618], [6.884, 6.209, 22.27], [3.07, 9.713, 23.786], [8.329, 6.212, 23.792], [1.634, 2.714, 22.249], [4.784, 0.692, 14.819], [5.118, 7.866, 19.636], [9.428, 6.624, 15.564], [0.58, 4.067, 15.381], [6.887, 9.71, 22.265], [9.277, 10.049, 19.816], [0.808, 0.221, 17.693], [5.514, 2.708, 23.742], [5.468, 4.458, 21.783], [1.634, 6.215, 22.251], [2.75, 7.965, 21.967], [9.426, 5.034, 17.747], [7.998, 7.96, 21.978], [9.474, 7.961, 23.361], [5.243, 4.454, 19.643], [6.57, 6.234, 20.183], [5.469, 7.954, 21.783], [8.328, 2.708, 23.795], [9.476, 0.961, 23.36], [5.514, 6.206, 23.742], [2.547, 9.634, 18.487], [0.218, 4.463, 21.77], [5.218, 0.844, 19.61], [4.05, 2.639, 19.603], [4.023, 9.637, 19.985], [0.271, 2.714, 23.727], [2.498, 4.766, 14.917], [3.895, 6.218, 15.256], [4.217, 4.462, 23.364], [5.513, 9.71, 23.733], [2.466, 6.31, 18.44], [1.289, 6.31, 20.14], [2.752, 0.962, 21.965], [1.727, 4.999, 13.102], [4.217, 7.961, 23.364], [4.014, 6.223, 19.941], [9.271, 6.189, 20.045], [10.463, 1.189, 19.583], [2.748, 4.467, 21.968], [0.27, 6.212, 23.728], [4.316, 1.888, 16.283], [0.223, 0.968, 21.77], [4.218, 0.961, 23.362], [1.319, 9.832, 20.12], [9.276, 2.864, 19.885], [8.001, 0.96, 21.975], [7.835, 6.192, 18.577], [3.071, 2.713, 23.778], [3.071, 6.215, 23.783], [3.799, 4.617, 18.117], [10.095, 3.476, 11.462], [6.92, 5.741, 15.026], [4.056, 0.476, 17.882], [10.476, 5.369, 16.319], [7.59, 2.638, 18.239], [6.331, 3.677, 14.727], [2.636, 3.2, 18.594], [0.241, 4.917, 12.189], [7.624, 0.053, 14.28], [8.422, 6.324, 14.156], [9.279, 5.27, 13.11], [6.154, 7.205, 17.866], [7.999, 2.664, 14.645], [6.872, 0.722, 18.362], [1.466, 2.573, 19.982], [1.249, 7.994, 9.616], [5.974, 10.046, 14.326], [7.934, 9.769, 18.641], [6.003, 3.888, 12.825], [9.949, 0.883, 15.257], [1.359, 4.471, 18.427], [5.269, 9.299, 12.913]]}, "structure_after_r2SCAN": {"cell_angstrom": [10.5, 10.5, 29.0], "elements": "O Si Si O O Si Si O O Si O O O O O O Si Si O O O O O Si O O O O O Si O O Si Si Si O O O O O Si O Si O O Si O Si O O O O O O Si Si Si O Si O Si O O O O O Si Si Si O O O O O O O Hf O O Hf Hf O Hf O Hf O O Hf O O O Hf O O Hf O Hf O O Hf O O O O Hf O O O Hf Hf O O O Hf O Hf O Hf O O O Hf O Hf O Hf O O O Hf O O Hf O O Hf O Hf O O O Hf O O O O O O Ge Sc Sc Ge Ge O Ge O O O O O O Ge Ge O O O O", "tags": "01110110100100100000110011110000010110001101001101000110001101001101100012212112121121211212222111121122221221122221211121122112121112212211212211111111111111111111111", "positions_angstrom": [[3.617, 1.126, 7.338], [10.378, 1.927, 11.643], [6.776, 0.304, 10.918], [7.596, 0.937, 9.72], [2.63, 7.328, 5.512], [9.749, 0.621, 16.795], [2.819, 1.487, 11.388], [6.095, 4.151, 5.749], [1.481, 6.163, 16.451], [1.507, 3.139, 6.134], [9.418, 0.23, 5.966], [4.089, 8.211, 10.9], [2.141, 4.634, 5.896], [0.182, 6.115, 5.958], [5.992, 3.09, 10.19], [10.441, 2.784, 5.802], [6.279, 2.517, 5.939], [1.749, 6.162, 6.288], [7.219, 9.412, 6.817], [8.988, 1.961, 7.888], [3.02, 10.441, 11.85], [2.336, 2.519, 16.979], [2.459, 2.173, 5.238], [8.832, 9.543, 6.918], [5.883, 2.723, 16.678], [7.507, 9.457, 11.381], [9.164, 7.632, 10.723], [3.47, 8.074, 18.012], [9.32, 8.074, 6.522], [2.61, 7.685, 8.607], [4.846, 8.746, 6.279], [6.202, 2.205, 7.538], [6.778, 5.261, 6.739], [7.737, 7.862, 11.438], [9.443, 6.507, 6.894], [10.166, 1.158, 10.232], [5.248, 10.456, 10.488], [1.699, 2.822, 7.729], [9.465, 6.393, 8.525], [7.808, 2.2, 5.487], [8.651, 1.284, 14.188], [6.43, 7.016, 10.836], [3.26, 8.761, 6.055], [7.778, 7.568, 13.057], [5.09, 1.649, 5.222], [9.194, 1.832, 6.264], [2.737, 1.598, 9.784], [4.368, 9.635, 11.591], [9.324, 9.931, 8.417], [0.501, 5.843, 10.737], [3.969, 6.852, 8.921], [2.619, 8.9, 7.533], [6.53, 4.688, 8.239], [9.398, 1.302, 12.753], [5.625, 2.764, 11.734], [3.077, 2.262, 8.366], [6.088, 8.315, 7.185], [6.265, 6.781, 6.694], [10.392, 7.014, 9.806], [1.43, 1.868, 12.098], [3.602, 1.123, 5.708], [4.042, 2.405, 11.89], [8.343, 5.433, 6.395], [1.749, 6.509, 7.895], [6.535, 1.424, 12.083], [6.573, 4.579, 18.276], [5.746, 3.326, 8.616], [9.07, 0.886, 9.089], [5.161, 7.499, 9.903], [5.972, 8.356, 8.817], [3.092, 10.142, 5.205], [4.138, 3.494, 8.466], [9.254, 1.873, 17.728], [-0.032, 8.044, 21.73], [0.017, 9.795, 23.685], [8.581, 10.024, 17.012], [1.383, 9.793, 22.21], [5.85, 8.773, 15.414], [6.242, 2.736, 20.038], [6.632, 2.787, 22.229], [10.118, 8.138, 19.697], [5.22, 1.042, 21.74], [5.428, 6.988, 15.857], [3.918, 3.492, 14.939], [9.223, 4.538, 23.321], [6.388, 9.51, 19.913], [8.075, 9.791, 23.75], [10.149, 4.6, 19.69], [0.942, 8.099, 18.236], [7.743, 4.536, 21.942], [8.345, 8.14, 18.565], [6.631, 6.288, 22.228], [2.818, 9.792, 23.744], [8.077, 6.291, 23.75], [1.382, 2.792, 22.207], [4.836, 0.812, 14.765], [4.902, 7.945, 19.588], [9.342, 6.693, 15.484], [0.456, 4.116, 15.387], [6.635, 9.789, 22.224], [9.058, 10.128, 19.787], [0.623, 0.332, 17.705], [5.261, 2.787, 23.701], [5.216, 4.536, 21.742], [1.381, 6.294, 22.21], [2.498, 8.044, 21.926], [9.26, 5.151, 17.7], [7.746, 8.039, 21.937], [9.222, 8.04, 23.32], [5.037, 4.532, 19.598], [6.343, 6.322, 20.136], [5.217, 8.032, 21.742], [8.076, 2.786, 23.754], [9.224, 1.04, 23.319], [5.262, 6.285, 23.701], [2.343, 9.717, 18.462], [-0.034, 4.542, 21.729], [4.995, 0.923, 19.564], [3.827, 2.709, 19.552], [3.799, 9.732, 19.96], [0.019, 2.793, 23.686], [2.385, 4.8, 14.926], [3.786, 6.262, 15.237], [3.965, 4.541, 23.322], [5.261, 9.789, 23.691], [2.27, 6.398, 18.413], [1.053, 6.393, 20.094], [2.5, 1.041, 21.924], [1.641, 5.022, 13.115], [3.965, 8.04, 23.322], [3.793, 6.306, 19.91], [9.04, 6.258, 20.012], [10.25, 1.27, 19.555], [2.496, 4.545, 21.926], [0.018, 6.291, 23.687], [4.17, 1.939, 16.218], [-0.029, 1.047, 21.728], [3.966, 1.04, 23.321], [1.092, 9.89, 20.091], [9.052, 2.946, 19.852], [7.748, 1.039, 21.934], [7.632, 6.265, 18.538], [2.819, 2.792, 23.737], [2.819, 6.294, 23.742], [3.613, 4.695, 18.076], [10.081, 3.48, 11.416], [6.844, 5.737, 14.991], [3.856, 0.558, 17.836], [10.342, 5.443, 16.283], [7.394, 2.706, 18.215], [6.226, 3.666, 14.696], [2.436, 3.273, 18.518], [0.178, 4.926, 12.163], [7.635, 0.0, 14.216], [8.343, 6.312, 14.097], [9.195, 5.224, 13.082], [5.926, 7.236, 17.8], [7.878, 2.617, 14.639], [6.674, 0.797, 18.348], [1.245, 2.647, 19.941], [1.254, 7.994, 9.619], [5.961, 10.095, 14.285], [7.733, 9.849, 18.598], [5.977, 3.888, 12.797], [9.888, 0.932, 15.238], [1.169, 4.544, 18.402], [5.234, 9.324, 12.905]]}, "run_times": ["melt and quench of 2 cells with the learned potential PET-MAD, 64 runs (167 atoms): 2,068 to 11,118 s each on 4 vCPUs (AMD EPYC, Intel Xeon).", "r²SCAN relaxation, 128 runs (167 atoms): 99 to 1,210 s each on 16 vCPUs (AMD EPYC, Intel Xeon).", "HSE06 single point, 4 runs (167 atoms): 429 to 736 s each on 16 vCPUs (AMD EPYC)."]}